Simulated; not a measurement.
{"material": "amorphous Dy₀.₈Mg₀.₂O₁.₄ on InP", "family": "amorphous insulators on silicon, germanium and other cubic channels", "design": {"channel": "InP", "host": "Dy", "guest": "Mg", "share": 0.2, "nitrogen": 0}, "what": "one periodic stack of partly crystallised Dy₀.₈Mg₀.₂O₁.₄ and InP(001), with two interfaces", "formula": "Dy48In48Mg12O96P40", "method": "A stack is periodic, with two abrupt interfaces on InP(001), and has no native oxide, interlayer, hydrogen or fixed charge. Both of the channel's faces end in In. The insulator has just enough extra anions to take the electrons of the faces' cut bonds. The insulator was melted and quenched between the faces by the learned potential PET-MAD, with every mass set to 25 u, under restraints that keep the channel whole, its back bonds free of anions, the anions apart and the film unpolarised. Then r²SCAN relaxed it for up to about eight steps at one k-point, with the channel's inner planes held, and lined up the two sides by the potentials at their atoms. The insulator's edges are medians over 6 cells of the glass alone, which PET-MAD quenched and r²SCAN relaxed. They are from PBE0 with 1/ε∞ of exact exchange, in one snapshot of PET-MAD's zero-point and 300 K vibrations. The channel's edges are HSE06's at r²SCAN's lattice, with the valence edge raised as spin–orbit coupling raises r²SCAN's. The code is our DFT code, but for the channel's lattice and spin–orbit shift and the glass's ε∞, which are VASP's.", "check_against_measurements": {"summary": "This method failed its check, against internal photoemission from one group on 12 channels and photoemission from seven groups on silicon. Between channels, a change in the insulator's conduction edge over the channel's valence edge was 0.68 eV off (root mean square), where 0.5 was allowed and predicting no change gives 0.70. A change of insulator was 0.69 eV off for electrons, against 0.64, and 0.87 for holes, against 0.92. Without silica, both were about twice as far off as predicting no change. Against internal photoemission, the conduction edges of insulators other than silica lay 0.5 eV too low on silicon, on average, and 0.5 eV too high on germanium. Barriers for holes were 0.7 eV too high on average, and Al₂O₃'s and HfO₂'s on silicon 0.9 to 2.3 eV too high. Nine of the alloy channels weren't compared, SiGe among them. The channel's gap, which the barrier for electrons subtracts, is unchecked, as are the density, the permittivity and the bonds.", "properties": {}}, "known_limit": "Where our DFT code holds a lanthanide's 4f shell in the core, it uses pslibrary's PAW files with an added f projector. That projector was set by agreement with VASP, so a repeat in VASP isn't wholly independent.", "caveats": ["The potential feels no long-range field, and it sets where the ions near the interface end up, and so the interface's dipole. Melting eight pairs again in r²SCAN moved their mean barriers by up to 0.7 eV, and the standard errors leave that out.", "A stack has a gap if r²SCAN gives it over 0.3 eV at its one k-point. The others are averaged in, and the mean is unsound if they are the majority.", "The learned potential treated Dy as Y. DFT has Dy with its 4f shell in the core, so the edges leave out any 4f levels.", "By our own rule, a cell is partly crystallised if its cations' strongest Bragg peak is over half a perfect crystal's. Glassy ones have 0.15 to 0.4 of it, and some lie between.", "The hybrid's gaps of these glasses can miss those of real films by about 2 eV either way. Silica's is 9.9 eV against a measured 8.9 (Afanas'ev and Stesmans, 2000)."], "this_stack": {"electron_barrier_ev": 1.846, "hole_barrier_ev": 2.247, "r2scan_gap_at_one_k_point_ev": 1.715}, "mean_of_all_stacks": {"electron_barrier_ev": 2.198, "hole_barrier_ev": 1.894, "percent_with_a_gap": 100.0}, "partly_crystallised": true, "strongest_bragg_peak_of_the_cations": 0.564, "mean_atom_of_the_channel_faces": {"bonds_to_insulator_anions": 2.625, "bonds_to_insulator_cations": 0.125, "bonds_along_the_face": 0.0, "share_with_under_four_bonds": 0.0}, "largest_force_left_ev_angstrom": 0.028, "quench_ps": 13.8, "structure_from_learned_potential": {"lattice_angstrom": [[11.81, 0.0, 0.0], [0.0, 11.81, 0.0], [0.0, 0.0, 32.591]], "sites_fractional": [["In", 0.9965, 0.0062, 0.4641], ["In", 0.2398, 0.2327, 0.4554], ["In", 0.0118, 0.5118, 0.4594], ["In", 0.2478, 0.7548, 0.4561], ["In", 0.5304, 0.9896, 0.4566], ["In", 0.749, 0.2419, 0.4506], ["In", 0.5207, 0.5319, 0.4554], ["In", 0.7576, 0.7842, 0.4622], ["P", 0.1259, 0.3733, 0.4107], ["P", 0.386, 0.1208, 0.4132], ["P", 0.1222, 0.8822, 0.411], ["P", 0.375, 0.6288, 0.4108], ["P", 0.6275, 0.3831, 0.4091], ["P", 0.8824, 0.1222, 0.4089], ["P", 0.6376, 0.8733, 0.4045], ["P", 0.8743, 0.629, 0.4137], ["In", 0.0024, 0.252, 0.3629], ["In", 0.253, 0.002, 0.3651], ["In", 0.0004, 0.7516, 0.3652], ["In", 0.2499, 0.4979, 0.3637], ["In", 0.4996, 0.2513, 0.3644], ["In", 0.756, 0.0045, 0.3613], ["In", 0.5019, 0.7518, 0.3626], ["In", 0.7568, 0.5059, 0.3636], ["P", 0.125, 0.125, 0.3171], ["P", 0.375, 0.375, 0.3171], ["P", 0.125, 0.625, 0.3171], ["P", 0.375, 0.875, 0.3171], ["P", 0.625, 0.125, 0.3171], ["P", 0.875, 0.375, 0.3171], ["P", 0.625, 0.625, 0.3171], ["P", 0.875, 0.875, 0.3171], ["In", 0.0, 0.0, 0.2718], ["In", 0.25, 0.25, 0.2718], ["In", 0.0, 0.5, 0.2718], ["In", 0.25, 0.75, 0.2718], ["In", 0.5, 0.0, 0.2718], ["In", 0.75, 0.25, 0.2718], ["In", 0.5, 0.5, 0.2718], ["In", 0.75, 0.75, 0.2718], ["P", 0.125, 0.375, 0.2265], ["P", 0.375, 0.125, 0.2265], ["P", 0.125, 0.875, 0.2265], ["P", 0.375, 0.625, 0.2265], ["P", 0.625, 0.375, 0.2265], ["P", 0.875, 0.125, 0.2265], ["P", 0.625, 0.875, 0.2265], ["P", 0.875, 0.625, 0.2265], ["In", 0.0, 0.25, 0.1812], ["In", 0.25, 0.0, 0.1812], ["In", 0.0, 0.75, 0.1812], ["In", 0.25, 0.5, 0.1812], ["In", 0.5, 0.25, 0.1812], ["In", 0.75, 0.0, 0.1812], ["In", 0.5, 0.75, 0.1812], ["In", 0.75, 0.5, 0.1812], ["P", 0.125, 0.125, 0.1359], ["P", 0.375, 0.375, 0.1359], ["P", 0.125, 0.625, 0.1359], ["P", 0.375, 0.875, 0.1359], ["P", 0.625, 0.125, 0.1359], ["P", 0.875, 0.375, 0.1359], ["P", 0.625, 0.625, 0.1359], ["P", 0.875, 0.875, 0.1359], ["In", 0.9972, 0.0027, 0.091], ["In", 0.2521, 0.2497, 0.09], ["In", 0.9997, 0.5001, 0.089], ["In", 0.2534, 0.7491, 0.0918], ["In", 0.4978, 0.0036, 0.0888], ["In", 0.7487, 0.25, 0.0893], ["In", 0.5039, 0.4973, 0.0916], ["In", 0.755, 0.7484, 0.089], ["P", 0.1198, 0.3689, 0.0431], ["P", 0.3912, 0.1454, 0.0423], ["P", 0.1344, 0.8799, 0.0471], ["P", 0.3906, 0.6333, 0.0453], ["P", 0.6209, 0.3748, 0.0448], ["P", 0.8673, 0.118, 0.0445], ["P", 0.6311, 0.8792, 0.0441], ["P", 0.8808, 0.6243, 0.0388], ["In", 0.9934, 0.2323, 0.9966], ["In", 0.2367, 0.0411, 0.0078], ["In", 0.9897, 0.7814, 0.0005], ["In", 0.272, 0.4892, 0.0092], ["In", 0.5115, 0.2786, 0.9825], ["In", 0.7473, 0.9972, 0.9913], ["In", 0.5464, 0.7265, 0.0003], ["In", 0.7367, 0.4919, 0.9948], ["O", 0.6061, 0.8649, 0.6714], ["Mg", 0.5569, 0.4792, 0.6816], ["Mg", 0.0156, 0.7428, 0.5114], ["O", 0.1492, 0.103, 0.4867], ["Dy", 0.0234, 0.2574, 0.6402], ["Dy", 0.5152, 0.168, 0.857], ["Dy", 0.7624, 0.2524, 0.936], ["O", 0.6331, 0.5141, 0.7549], ["Dy", 0.0051, 0.0149, 0.8165], ["Mg", 0.222, 0.4724, 0.5113], ["O", 0.1452, 0.5573, 0.6812], ["O", 0.9111, 0.1442, 0.9414], ["O", 0.1739, 0.6039, 0.9729], ["O", 0.3842, 0.6466, 0.7098], ["O", 0.4445, 0.4947, 0.6349], ["O", 0.3917, 0.6235, 0.5302], ["O", 0.8812, 0.9032, 0.775], ["O", 0.8385, 0.1886, 0.6432], ["O", 0.4551, 0.7969, 0.9522], ["Mg", 0.9988, 0.9943, 0.9442], ["O", 0.1082, 0.1079, 0.9736], ["O", 0.1801, 0.0422, 0.5762], ["Dy", 0.2436, 0.0143, 0.6405], ["Dy", 0.2614, 0.7733, 0.9612], ["O", 0.6437, 0.3415, 0.6589], ["Mg", 0.2176, 0.1579, 0.723], ["Dy", 0.2617, 0.4998, 0.6303], ["Mg", 0.7077, 0.6238, 0.6138], ["O", 0.7385, 0.595, 0.8763], ["Dy", 0.0559, 0.7781, 0.8831], ["O", 0.6689, 0.6417, 0.9657], ["O", 0.9395, 0.4272, 0.6172], ["Dy", 0.4559, 0.7491, 0.8857], ["O", 0.8693, 0.8469, 0.8701], ["O", 0.0466, 0.2152, 0.8235], ["O", 0.6857, 0.1636, 0.8854], ["O", 0.704, 0.4919, 0.5757], ["O", 0.6477, 0.8957, 0.5032], ["O", 0.2994, 0.3229, 0.5071], ["Dy", 0.5144, 0.7761, 0.5279], ["O", 0.8834, 0.9731, 0.5891], ["Dy", 0.7712, 0.7836, 0.8154], ["O", 0.6777, 0.936, 0.931], ["Dy", 0.7607, 0.25, 0.702], ["O", 0.1148, 0.8533, 0.8207], ["O", 0.1409, 0.0535, 0.765], ["O", 0.0592, 0.4089, 0.5116], ["O", 0.3987, 0.4966, 0.786], ["O", 0.8623, 0.8968, 0.6768], ["O", 0.4476, 0.1986, 0.9235], ["O", 0.3139, 0.9707, 0.9553], ["Dy", 0.0123, 0.9719, 0.7116], ["O", 0.8391, 0.0898, 0.8295], ["O", 0.6624, 0.0809, 0.7034], ["Dy", 0.4263, 0.2712, 0.6502], ["O", 0.2356, 0.311, 0.6333], ["O", 0.259, 0.4012, 0.8552], ["Mg", 0.9723, 0.2652, 0.5177], ["Dy", 0.0216, 0.5006, 0.9562], ["O", 0.8531, 0.6753, 0.6383], ["O", 0.3837, 0.8693, 0.5662], ["O", 0.6209, 0.0376, 0.8174], ["O", 0.8735, 0.6392, 0.8057], ["O", 0.0378, 0.2306, 0.5754], ["O", 0.8758, 0.6262, 0.7248], ["Dy", 0.2461, 0.7145, 0.5616], ["Dy", 0.4805, 0.7326, 0.6457], ["O", 0.3589, 0.1252, 0.6944], ["O", 0.3684, 0.3851, 0.9725], ["Dy", 0.7735, 0.2677, 0.8314], ["O", 0.0903, 0.8409, 0.9491], ["O", 0.4059, 0.1065, 0.5319], ["O", 0.3878, 0.9336, 0.7625], ["Dy", 0.5977, 0.4847, 0.8895], ["Dy", 0.2806, 0.5752, 0.8339], ["O", 0.9423, 0.6325, 0.9195], ["O", 0.1465, 0.6156, 0.4855], ["O", 0.0803, 0.6212, 0.8482], ["Dy", 0.2253, 0.7471, 0.6857], ["O", 0.4405, 0.3774, 0.7113], ["Mg", 0.801, 0.5267, 0.766], ["Dy", 0.2894, 0.3248, 0.915], ["Dy", 0.9596, 0.8234, 0.6176], ["Mg", 0.0135, 0.0673, 0.5639], ["O", 0.1689, 0.8269, 0.5121], ["O", 0.8802, 0.4042, 0.7983], ["O", 0.6805, 0.2128, 0.56], ["O", 0.9069, 0.8569, 0.4881], ["O", 0.5609, 0.4314, 0.5074], ["O", 0.0485, 0.7101, 0.5729], ["Dy", 0.2379, 0.2559, 0.816], ["O", 0.6959, 0.2471, 0.7674], ["O", 0.1826, 0.3097, 0.7508], ["O", 0.9193, 0.1014, 0.5141], ["Dy", 0.744, 0.0349, 0.5368], ["Dy", 0.955, 0.5349, 0.6752], ["Mg", 0.47, 0.015, 0.5797], ["O", 0.9064, 0.5991, 0.5148], ["O", 0.1858, 0.5884, 0.7739], ["Dy", 0.7505, 0.0494, 0.7671], ["Dy", 0.7359, 0.0061, 0.6429], ["O", 0.8763, 0.8865, 0.9695], ["O", 0.1986, 0.5203, 0.5696], ["Dy", 0.9937, 0.2889, 0.7617], ["O", 0.8727, 0.3407, 0.8847], ["O", 0.0594, 0.0125, 0.8857], ["Dy", 0.908, 0.5261, 0.8577], ["O", 0.5692, 0.6863, 0.587], ["Dy", 0.0296, 0.2148, 0.8917], ["O", 0.3572, 0.8806, 0.6698], ["Dy", 0.506, 0.8981, 0.8111], ["Dy", 0.4991, 0.6473, 0.7628], ["Dy", 0.2694, 0.2249, 0.5681], ["O", 0.2313, 0.1756, 0.8792], ["O", 0.9272, 0.3636, 0.7025], ["O", 0.4134, 0.728, 0.8185], ["O", 0.6325, 0.1358, 0.9747], ["O", 0.6274, 0.8086, 0.8615], ["Dy", 0.0455, 0.7015, 0.782], ["O", 0.5997, 0.3492, 0.8429], ["Mg", 0.2234, 0.9089, 0.7738], ["Dy", 0.5067, 0.0109, 0.9415], ["O", 0.2949, 0.6868, 0.6254], ["Dy", 0.2743, 0.978, 0.5174], ["O", 0.8797, 0.3832, 0.977], ["O", 0.4366, 0.5704, 0.887], ["O", 0.2616, 0.7876, 0.8953], ["O", 0.8317, 0.3441, 0.4946], ["Dy", 0.4756, 0.9842, 0.7059], ["O", 0.6338, 0.1299, 0.482], ["O", 0.3836, 0.1169, 0.6144], ["O", 0.6304, 0.992, 0.589], ["Dy", 0.4994, 0.507, 0.5685], ["O", 0.1068, 0.3523, 0.9306], ["O", 0.1225, 0.8225, 0.736], ["O", 0.9044, 0.134, 0.7398], ["O", 0.4371, 0.9819, 0.8751], ["Dy", 0.7528, 0.3235, 0.6034], ["O", 0.6309, 0.6274, 0.6698], ["O", 0.6312, 0.7985, 0.7668], ["Dy", 0.7646, 0.7567, 0.9174], ["Dy", 0.0108, 0.5233, 0.5639], ["O", 0.6383, 0.6505, 0.4859], ["O", 0.439, 0.3239, 0.5789], ["Dy", 0.2792, 0.4783, 0.7335], ["Mg", 0.7373, 0.0068, 0.872], ["O", 0.4157, 0.2239, 0.8048], ["Dy", 0.2494, 0.9938, 0.8936], ["Dy", 0.7467, 0.5041, 0.5094], ["O", 0.1061, 0.8751, 0.6541], ["O", 0.1086, 0.1132, 0.6774], ["Dy", 0.5255, 0.2483, 0.5235], ["Dy", 0.529, 0.3548, 0.7743], ["O", 0.3991, 0.8709, 0.4793], ["Dy", 0.7495, 0.7521, 0.6978], ["O", 0.6359, 0.3914, 0.9471]]}, "structure_after_r2scan": {"lattice_angstrom": [[11.81, 0.0, 0.0], [0.0, 11.81, 0.0], [0.0, 0.0, 32.591]], "sites_fractional": [["In", 0.9893, 0.0006, 0.4633], ["In", 0.2325, 0.227, 0.4552], ["In", 0.9993, 0.5056, 0.46], ["In", 0.239, 0.7492, 0.4565], ["In", 0.5218, 0.9839, 0.4567], ["In", 0.7401, 0.2361, 0.4496], ["In", 0.5132, 0.5261, 0.4545], ["In", 0.7483, 0.7787, 0.4616], ["P", 0.1201, 0.3709, 0.4111], ["P", 0.382, 0.119, 0.4129], ["P", 0.1175, 0.8786, 0.4105], ["P", 0.369, 0.6259, 0.4107], ["P", 0.6222, 0.3804, 0.4083], ["P", 0.8776, 0.1193, 0.4084], ["P", 0.6318, 0.8712, 0.4041], ["P", 0.8688, 0.6267, 0.4134], ["In", 0.9992, 0.2492, 0.3631], ["In", 0.25, 0.999, 0.3655], ["In", 0.9975, 0.748, 0.3653], ["In", 0.2461, 0.4941, 0.3641], ["In", 0.4965, 0.2485, 0.3642], ["In", 0.7524, 0.0013, 0.3614], ["In", 0.4979, 0.7479, 0.3629], ["In", 0.7538, 0.5026, 0.3637], ["P", 0.125, 0.125, 0.3171], ["P", 0.375, 0.375, 0.3171], ["P", 0.125, 0.625, 0.3171], ["P", 0.375, 0.875, 0.3171], ["P", 0.625, 0.125, 0.3171], ["P", 0.875, 0.375, 0.3171], ["P", 0.625, 0.625, 0.3171], ["P", 0.875, 0.875, 0.3171], ["In", 0.0, 0.0, 0.2718], ["In", 0.25, 0.25, 0.2718], ["In", 0.0, 0.5, 0.2718], ["In", 0.25, 0.75, 0.2718], ["In", 0.5, 0.0, 0.2718], ["In", 0.75, 0.25, 0.2718], ["In", 0.5, 0.5, 0.2718], ["In", 0.75, 0.75, 0.2718], ["P", 0.125, 0.375, 0.2265], ["P", 0.375, 0.125, 0.2265], ["P", 0.125, 0.875, 0.2265], ["P", 0.375, 0.625, 0.2265], ["P", 0.625, 0.375, 0.2265], ["P", 0.875, 0.125, 0.2265], ["P", 0.625, 0.875, 0.2265], ["P", 0.875, 0.625, 0.2265], ["In", 0.0, 0.25, 0.1812], ["In", 0.25, 0.0, 0.1812], ["In", 0.0, 0.75, 0.1812], ["In", 0.25, 0.5, 0.1812], ["In", 0.5, 0.25, 0.1812], ["In", 0.75, 0.0, 0.1812], ["In", 0.5, 0.75, 0.1812], ["In", 0.75, 0.5, 0.1812], ["P", 0.125, 0.125, 0.1359], ["P", 0.375, 0.375, 0.1359], ["P", 0.125, 0.625, 0.1359], ["P", 0.375, 0.875, 0.1359], ["P", 0.625, 0.125, 0.1359], ["P", 0.875, 0.375, 0.1359], ["P", 0.625, 0.625, 0.1359], ["P", 0.875, 0.875, 0.1359], ["In", 0.9949, 0.0045, 0.0904], ["In", 0.2506, 0.2508, 0.0897], ["In", 0.998, 0.5011, 0.0886], ["In", 0.2511, 0.7509, 0.0915], ["In", 0.496, 0.0045, 0.0884], ["In", 0.7486, 0.2497, 0.0885], ["In", 0.5029, 0.4975, 0.0915], ["In", 0.7529, 0.7496, 0.0886], ["P", 0.1161, 0.368, 0.0424], ["P", 0.3862, 0.1443, 0.041], ["P", 0.1283, 0.878, 0.0457], ["P", 0.3866, 0.6321, 0.045], ["P", 0.616, 0.3722, 0.0441], ["P", 0.8663, 0.1186, 0.042], ["P", 0.6282, 0.8794, 0.0429], ["P", 0.8753, 0.6229, 0.0375], ["In", 0.9913, 0.235, 0.9928], ["In", 0.2276, 0.0407, 0.0069], ["In", 0.981, 0.7813, 0.9989], ["In", 0.2665, 0.4901, 0.0082], ["In", 0.5029, 0.2777, 0.9819], ["In", 0.7411, 0.9979, 0.9892], ["In", 0.5399, 0.7259, 0.9996], ["In", 0.7278, 0.4913, 0.9934], ["O", 0.5904, 0.8605, 0.6698], ["Mg", 0.5403, 0.4753, 0.6813], ["Mg", 0.0055, 0.7368, 0.5111], ["O", 0.1452, 0.0917, 0.4835], ["Dy", 0.9994, 0.2503, 0.6419], ["Dy", 0.5012, 0.166, 0.8569], ["Dy", 0.7524, 0.2517, 0.9354], ["O", 0.6172, 0.5118, 0.7555], ["Dy", 0.9919, 0.0097, 0.8165], ["Mg", 0.2081, 0.4651, 0.5113], ["O", 0.1303, 0.553, 0.6808], ["O", 0.9, 0.1402, 0.9396], ["O", 0.1677, 0.6015, 0.9709], ["O", 0.371, 0.6411, 0.7088], ["O", 0.4308, 0.49, 0.6337], ["O", 0.3802, 0.6197, 0.529], ["O", 0.8682, 0.8989, 0.7745], ["O", 0.8201, 0.1809, 0.6439], ["O", 0.4473, 0.7969, 0.9518], ["Mg", 0.9892, 0.9921, 0.943], ["O", 0.1031, 0.1064, 0.9696], ["O", 0.1692, 0.0434, 0.5756], ["Dy", 0.2295, 0.0134, 0.6411], ["Dy", 0.2535, 0.7726, 0.9613], ["O", 0.6272, 0.3355, 0.659], ["Mg", 0.2016, 0.1543, 0.7231], ["Dy", 0.2483, 0.4954, 0.6308], ["Mg", 0.6932, 0.6177, 0.6136], ["O", 0.7287, 0.5938, 0.8745], ["Dy", 0.0458, 0.7743, 0.8833], ["O", 0.6595, 0.6409, 0.9634], ["O", 0.9202, 0.4235, 0.6171], ["Dy", 0.4456, 0.7479, 0.8857], ["O", 0.8636, 0.8365, 0.8679], ["O", 0.0349, 0.2088, 0.8224], ["O", 0.6728, 0.1661, 0.8842], ["O", 0.688, 0.4854, 0.5756], ["O", 0.6397, 0.8888, 0.5029], ["O", 0.2869, 0.3166, 0.5076], ["Dy", 0.5035, 0.7708, 0.5276], ["O", 0.871, 0.9662, 0.5883], ["Dy", 0.7596, 0.777, 0.8149], ["O", 0.6679, 0.9366, 0.9283], ["Dy", 0.7433, 0.2442, 0.7027], ["O", 0.1042, 0.8491, 0.8204], ["O", 0.1223, 0.0471, 0.7631], ["O", 0.0452, 0.4033, 0.5122], ["O", 0.3835, 0.4939, 0.7859], ["O", 0.8474, 0.8899, 0.6758], ["O", 0.4343, 0.1937, 0.9229], ["O", 0.3054, 0.9683, 0.955], ["Dy", 0.998, 0.9652, 0.7114], ["O", 0.8254, 0.0868, 0.8285], ["O", 0.6474, 0.0755, 0.7031], ["Dy", 0.4142, 0.2662, 0.6507], ["O", 0.231, 0.3056, 0.6317], ["O", 0.2451, 0.4011, 0.8569], ["Mg", 0.9539, 0.2616, 0.519], ["Dy", 0.0122, 0.5008, 0.957], ["O", 0.8383, 0.6702, 0.6377], ["O", 0.3721, 0.8628, 0.5657], ["O", 0.6071, 0.0353, 0.8178], ["O", 0.8629, 0.6332, 0.8044], ["O", 0.0063, 0.2263, 0.577], ["O", 0.8541, 0.6175, 0.723], ["Dy", 0.2346, 0.7084, 0.5612], ["Dy", 0.4654, 0.7269, 0.645], ["O", 0.3414, 0.1188, 0.6938], ["O", 0.3606, 0.3852, 0.9709], ["Dy", 0.7588, 0.2653, 0.8306], ["O", 0.0827, 0.8405, 0.9478], ["O", 0.399, 0.1008, 0.5316], ["O", 0.374, 0.9277, 0.7617], ["Dy", 0.5877, 0.4837, 0.8889], ["Dy", 0.2696, 0.5754, 0.8345], ["O", 0.9345, 0.6294, 0.9187], ["O", 0.1355, 0.6096, 0.4852], ["O", 0.0702, 0.6179, 0.8475], ["Dy", 0.2115, 0.743, 0.6855], ["O", 0.4241, 0.3745, 0.7113], ["Mg", 0.7861, 0.5219, 0.7659], ["Dy", 0.2745, 0.3192, 0.916], ["Dy", 0.9455, 0.8176, 0.6177], ["Mg", 0.9999, 0.0637, 0.5644], ["O", 0.1594, 0.8215, 0.5117], ["O", 0.867, 0.3982, 0.7965], ["O", 0.6776, 0.2093, 0.5583], ["O", 0.9, 0.8499, 0.486], ["O", 0.548, 0.425, 0.5067], ["O", 0.0368, 0.7044, 0.5727], ["Dy", 0.2244, 0.2593, 0.8166], ["O", 0.6783, 0.2417, 0.7673], ["O", 0.168, 0.3067, 0.7507], ["O", 0.9114, 0.0952, 0.5129], ["Dy", 0.735, 0.029, 0.5367], ["Dy", 0.9399, 0.5293, 0.675], ["Mg", 0.4585, 0.0076, 0.58], ["O", 0.8947, 0.5926, 0.5148], ["O", 0.1757, 0.5883, 0.7738], ["Dy", 0.7364, 0.0433, 0.767], ["Dy", 0.7215, 0.0007, 0.6433], ["O", 0.8663, 0.8823, 0.9663], ["O", 0.1877, 0.5146, 0.5696], ["Dy", 0.9792, 0.281, 0.7611], ["O", 0.8622, 0.3377, 0.8829], ["O", 0.0476, 0.0093, 0.8843], ["Dy", 0.8968, 0.5237, 0.8577], ["O", 0.5557, 0.6807, 0.5863], ["Dy", 0.0173, 0.2103, 0.8905], ["O", 0.3416, 0.8767, 0.6692], ["Dy", 0.4932, 0.8945, 0.8107], ["Dy", 0.4839, 0.6444, 0.7626], ["Dy", 0.2674, 0.2199, 0.5685], ["O", 0.2183, 0.1732, 0.8783], ["O", 0.9136, 0.3552, 0.7006], ["O", 0.4016, 0.7249, 0.8182], ["O", 0.6243, 0.135, 0.9725], ["O", 0.6172, 0.805, 0.8606], ["Dy", 0.0353, 0.6995, 0.7834], ["O", 0.5866, 0.3489, 0.8419], ["Mg", 0.2091, 0.9058, 0.7733], ["Dy", 0.4956, 0.0091, 0.9413], ["O", 0.2813, 0.682, 0.6251], ["Dy", 0.2638, 0.9735, 0.5176], ["O", 0.87, 0.3822, 0.975], ["O", 0.428, 0.5699, 0.8854], ["O", 0.253, 0.7851, 0.895], ["O", 0.8205, 0.342, 0.4925], ["Dy", 0.4605, 0.9793, 0.7052], ["O", 0.6271, 0.1232, 0.4813], ["O", 0.3741, 0.11, 0.6146], ["O", 0.6195, 0.9893, 0.5882], ["Dy", 0.4861, 0.5013, 0.5678], ["O", 0.0917, 0.3451, 0.9326], ["O", 0.1082, 0.8182, 0.7356], ["O", 0.8865, 0.1294, 0.7385], ["O", 0.4249, 0.9789, 0.8746], ["Dy", 0.7393, 0.319, 0.6044], ["O", 0.6153, 0.6224, 0.6691], ["O", 0.6173, 0.7965, 0.7663], ["Dy", 0.7537, 0.7579, 0.9163], ["Dy", 0.9986, 0.5182, 0.5646], ["O", 0.6288, 0.644, 0.485], ["O", 0.4357, 0.3148, 0.5789], ["Dy", 0.2645, 0.4747, 0.7335], ["Mg", 0.7195, 0.0087, 0.8708], ["O", 0.4005, 0.2232, 0.805], ["Dy", 0.2375, 0.9915, 0.8942], ["Dy", 0.7343, 0.4987, 0.5101], ["O", 0.0917, 0.8719, 0.6539], ["O", 0.0922, 0.1096, 0.6771], ["Dy", 0.5212, 0.2414, 0.5235], ["Dy", 0.5141, 0.3528, 0.7748], ["O", 0.3899, 0.8669, 0.479], ["Dy", 0.7334, 0.7465, 0.6974], ["O", 0.6259, 0.3905, 0.9458]]}, "definitions": "The barrier for holes is the channel's valence edge less the insulator's, and that for electrons is the insulator's conduction edge less the channel's. By our own rule, the glass's valence edge passes over one filled level for every 20 anions, which in oxides usually puts it 0.2 to 0.7 eV under the highest, and with nitrogen can put it further. Its conduction edge passes over up to as many empty levels that are spread over fewer than ten atoms.", "run_times": ["r²SCAN and HSE06 on the channel's crystal in our DFT code (8 atoms): 28 s on 16 vCPUs (AMD EPYC).", "melt, quench and vibrations of the glass with PET-MAD, 6 runs (96 atoms): 2,315 to 2,962 s each on 4 vCPUs (AMD EPYC).", "r²SCAN relaxation of the glass in our DFT code, 6 runs (96 atoms): 80 to 726 s each on 16 vCPUs (AMD EPYC, Intel Xeon).", "levels of the glass in our DFT code, once with HSE06 and twice with dielectric-dependent PBE0, 6 runs (96 atoms): 178 to 301 s each on 16 vCPUs (AMD EPYC, Intel Xeon).", "melt and quench of the insulator on the channel with PET-MAD, 10 runs (244 atoms): 719 to 1,445 s each on 16 vCPUs (AMD EPYC, Intel Xeon).", "r²SCAN relaxation of the stack in our DFT code, 10 runs (244 atoms): 234 to 783 s each on 16 vCPUs (AMD EPYC, Intel Xeon)."]}